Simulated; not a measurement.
{"formula": "SrYCuTeS2", "space_group": "Cmcm", "property": "electric field gradients and quadrupole couplings", "method": {"name": "r²SCAN+rVV10", "program": "dft", "known_error": "In our tests on 74 crystals, 83 quadrupole couplings of various elements lay typically 10% from the measured ones, and within 25% four times in five, though small ones can be far off."}, "notes": ["The gradients are for atoms at rest. Vzz is the tensor's principal value of largest size. A coupling is the size of eQVzz/h, for the isotope's tabulated quadrupole moment Q (Stone, IAEA, INDC(NDS)-0833, 2021).", "Spin–orbit coupling is left out, which can move the gradients at and beside Te. In our tests it moved some heavy elements' by next to nothing, and Bi's in Bi₂Se₃ by over half.", "The remaining notes are on the crystal's structure and ground state.", "r²SCAN+rVV10 puts Cu's and Ag's filled d levels too high, so such a compound's gap is typically 0.6 to 1.1 eV too narrow, and can close."], "caution": "Some of these results are doubtful; see the notes after them.", "values": {"sites": {"Sr": {"Vzz_1e21_V_per_m2": -3.23, "asymmetry": 0.53, "isotope": "87Sr", "quadrupole_coupling_size_MHz": 23.8, "highest_NQR_line_MHz": 3.88}, "Y": {"Vzz_1e21_V_per_m2": 3.66, "asymmetry": 0.71}, "Cu": {"Vzz_1e21_V_per_m2": 2.56, "asymmetry": 0.4, "Vzz_axis": "along a", "isotope": "63Cu", "quadrupole_coupling_size_MHz": 13.6, "highest_NQR_line_MHz": 6.99}, "Te": {"Vzz_1e21_V_per_m2": -8.54, "asymmetry": 0.8}, "S": {"Vzz_1e21_V_per_m2": 3.99, "asymmetry": 0.39, "isotope": "33S", "quadrupole_coupling_size_MHz": 6.69, "highest_NQR_line_MHz": 3.43}}}, "structure": {"cell": {"a": 4.014, "b": 13.889, "c": 10.936}, "sites": [["Sr", "4c", 0, 0.2136, 0.25], ["Y", "4a", 0, 0, 0], ["Cu", "4c", 0, 0.5209, 0.25], ["Te", "4c", 0, 0.9007, 0.25], ["S", "8f", 0, 0.3796, 0.5799]], "relaxed_in": "r²SCAN+rVV10", "starting_structure": "a calculated one from the Open Quantum Materials Database"}, "ground_state": {"method": "r²SCAN+rVV10", "program": "dft", "energy_above_hull_meV_per_atom": 67, "magnetic_order": "none"}, "notes_on_the_results": {"notes": ["By Löwdin's projections, Cu's d orbitals hold 9.78 electrons, and dxy + dx²−y² − (dxz + dyz)/2 − dz² is −0.02, with z along the axis of Vzz. These counts move charge from anions to cations, so they compare only between sites with like neighbours, and to about 0.03 electron. A positive imbalance makes Vzz more positive, but uneven p orbitals, which aren't counted, often outweigh it.", "Where the asymmetry is near 1, Vzz's sign and axis say little."]}, "run_times": {"this_property": ["r²SCAN+rVV10 single point with electric field gradients (12 atoms, 144 k-points): 27 s on 4 vCPUs (AMD EPYC).", "r²SCAN+rVV10 single point (12 atoms, 144 k-points): 35 s on 4 vCPUs (AMD EPYC).", "Together these used 4.1 vCPU-minutes."]}}